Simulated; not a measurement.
{"formula": "MnRuSn4", "space_group": "I4/mcm", "property": "electric field gradients and quadrupole couplings", "method": {"name": "r²SCAN", "program": "dft", "known_error": "In our tests on 74 crystals, none a known magnet or with a U, 83 quadrupole couplings lay typically 10% from the measured ones, but small ones can be far off, and in four salts with nearly degenerate d orbitals Fe's Mössbauer splittings were mostly 1.6 to 3 times too large."}, "notes": ["The gradients are for atoms at rest. Vzz is the tensor's principal value of largest size. A coupling is the size of eQVzz/h, for the isotope's tabulated quadrupole moment Q (Stone, IAEA, INDC(NDS)-0833, 2021).", "Spin–orbit coupling is left out, which can move the gradients at and beside Sn. In our tests it moved some heavy elements' by next to nothing, and Bi's in Bi₂Se₃ by over half.", "The gradients are those of the magnetic state, whose order, uneven filling of the orbitals or slight distortion can give a site a gradient or an asymmetry that the structure's symmetry forbids. Where it makes a site's atoms differ, the largest is given. An NQR line leaves out the hyperfine field of that order, which would split it.", "The remaining notes are on the crystal's structure and ground state.", "r²SCAN can give a metal moments that are too large, or that the real one lacks, and can choose the wrong order."], "caution": "Some of these results are doubtful; see the notes after them.", "structure": {"cell": {"a": 6.666, "c": 11.219}, "sites": [["Mn", "4c", 0, 0, 0], ["Ru", "4a", 0, 0, 0.25], ["Sn", "16l", 0.1565, 0.6565, 0.1361]], "relaxed_in": "r²SCAN", "starting_structure": "a calculated one from the Alexandria database"}, "values": {"sites": {"Mn": {"Vzz_1e21_V_per_m2": -6.63, "asymmetry": 0.0, "Vzz_axis": "along c (towards a neighbouring Ru)", "isotope": "55Mn", "quadrupole_coupling_size_MHz": 52.9, "highest_NQR_line_MHz": 15.9}, "Ru": {"Vzz_1e21_V_per_m2": -0.65, "asymmetry": 0.0, "isotope": "101Ru", "quadrupole_coupling_size_MHz": 7.24, "highest_NQR_line_MHz": 2.17}, "Sn": {"Vzz_1e21_V_per_m2": -9.51, "asymmetry": 0.71}}}, "ground_state": {"method": "r²SCAN", "program": "dft", "energy_above_hull_meV_per_atom": 0, "magnetic_order": "antiferromagnetic"}, "notes_on_the_results": {"notes": ["By Löwdin's projections, Mn's d orbitals hold 5.55 electrons, and dxy + dx²−y² − (dxz + dyz)/2 − dz² is −0.10, with z along the axis of Vzz. These counts move charge from anions to cations, so they compare only between sites with like neighbours, and to about 0.03 electron. A positive imbalance makes Vzz more positive, but uneven p orbitals, which aren't counted, often outweigh it.", "At Ru and Sn, a coarser mesh of k-points may change the gradient by up to a quarter, or by 0.04 × 10²¹ V/m² where it is small."]}, "run_times": {"this_property": ["r²SCAN single point with electric field gradients, 2 runs (12 atoms, spin-polarised): 46 s (432 k-points) and 58 s (800 k-points) on 16 vCPUs (Intel Xeon).", "r²SCAN single point (12 atoms, 432 k-points, spin-polarised): 36 s on 16 vCPUs (Intel Xeon).", "Together these used 37 vCPU-minutes."]}}